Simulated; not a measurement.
{"formula": "MgFeRh2", "space_group": "Fm-3m", "property": "orbital make-up of the electronic states", "method": {"name": "r²SCAN, with Löwdin's projections of the states", "program": "our DFT code", "known_error": "In our tests on 61 crystals, our DFT code and VASP agreed within 0.05 eV on a centre and 1 point on a share nine times in ten, but another choice of orbitals often changes a share by 10 to 60% of itself, and typically moves a centre by 0.1 eV, or by 0.3 for an early metal's d and 0.7 for a metal's p."}, "notes": ["Our DFT code projects the states on free atoms' orbitals, made orthogonal by Löwdin's method, and our own script averages over energy, so counts and shares are approximate.", "A shell's centre is the mean energy of the middle 80% of its filled states, over all its element's atoms, and its marks are the means around their 10% and 90% points. Its count includes its share of the bonds, so a formally empty shell has one too.", "Energies are from the Fermi level, and states are counted down to −12 eV. A shell may have gaps between its marks, so its centre is a mean and needn't be a level. Weight in a distant band can pull a mark far out, and the centre too.", "Densities of states are of both spins, and are converged to about 5%, except beside narrow peaks and in dips. Those at the Fermi level are averaged over about 0.1 eV, so beside a steep edge they take in its tail.", "The rest of the states lies in shells that aren't named, such as most elements' outer s, or in no orbital, as between the atoms. Most metals' empty p shells aren't projected on, so their neighbours' counts and shares take in part of that weight.", "The remaining notes are on the crystal's structure and ground state.", "r²SCAN puts the magnetic metals Cr, Fe and Co too low in energy beside many of their compounds, so one that has been made can seem unstable, most of all where that element is among its competing phases.", "r²SCAN can give a metal moments that are too large, or that the real one lacks, and can choose the wrong order."], "values": {"filled_shells": {"Fe 3d": {"electrons_per_atom": 6.4, "centre_eV": -3.45, "lower_mark_eV": -4.9, "upper_mark_eV": -1.1}, "Rh 4d": {"electrons_per_atom": 8.6, "centre_eV": -2.22, "lower_mark_eV": -4.3, "upper_mark_eV": -0.7}}, "states_at_the_fermi_level_per_eV_per_atom": 0.44, "mean_states_per_eV_per_atom_in_ranges_from_the_fermi_level": {"−1.5 to 0 eV": 1.23, "−0.3 to 0 eV": 0.65, "0 to 0.3 eV": 0.26, "0 to 1.5 eV": 0.49}, "shares_at_the_fermi_level_percent": {"Rh 4d": 52, "Fe 3d": 21, "the rest": 28}, "states_at_the_fermi_level_per_eV_per_atom_of_its_element": {"Fe 3d": 0.36, "Rh 4d": 0.46}}, "structure": {"cell": {"a": 6.053}, "sites": [["Mg", "4a", 0, 0, 0], ["Fe", "4b", 0.5, 0.5, 0.5], ["Rh", "8c", 0.25, 0.25, 0.25]], "relaxed_in": "r²SCAN", "starting_structure": "a calculated one from the Open Quantum Materials Database"}, "ground_state": {"method": "r²SCAN", "program": "our DFT code", "energy_above_hull_meV_per_atom": 14, "magnetic_order": "ferromagnetic"}, "notes_on_the_results": {"notes": ["Within 1.5 eV of the Fermi level the density of states, per eV and atom and averaged over about 0.1 eV, is highest (1.89) at −1.40 eV. Within 1.5 eV of the Fermi level it is lowest (0.079) at +0.80 eV.", "The remaining notes are on the crystal's structure and ground state.", "The crystal lies 14 meV per atom above another structure of this formula, one from OQMD in space group P4/mmm."]}, "run_times": {"this_property": ["Our DFT code, r²SCAN single point with density of states (4 atoms, 10×10×10 k-mesh, 19×19×19 k-mesh for the density of states, spin-polarised): 14 s on 4 vCPUs (AMD EPYC)."]}}